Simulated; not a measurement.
{"title": "On LaCl₃(10-10), one La atom takes 1 OCH₃ in exchange for the surface's halide", "sort": "ligand exchange", "process": "A model of a step in thermal atomic layer etching. Materials and reagents are varied systematically, so this pair needn't be a known or workable etch.", "surface": "LaCl₃(10-10). The reacting atom is one of the top La atoms, chosen for its low coordination. It starts with 8 Cl as neighbours, of which no Cl is terminal.", "notation": "Each energy is that of its equation's right side less the left, so it's negative where energy is released. What isn't in square brackets is a gas.", "series": [{"series": "On chlorides, heavier halides and chlorinated surfaces, a metal atom takes 1 OCH₃ in exchange for the surface's halide", "what_changes": "the surface", "here": "LaCl₃(10-10)"}, {"series": "On LaCl₃(10-10), one La atom takes 1 of an anionic ligand in exchange for the surface's halide", "what_changes": "the ligand", "here": "OCH₃"}, {"series": "On LaCl₃(10-10), one La atom takes one OCH₃ after another", "what_changes": "their number", "here": 1}], "method": {"slab": "The slab was cut from the crystal, at r²SCAN+rVV10's lattice, as a stoichiometric and nonpolar one whose ending the learned potential PET-MAD chose. Both its sides were relaxed in r²SCAN+rVV10 before its lowest atoms were held. For this record DFT relaxed all but the 24 held atoms of the slab's 96 (La₂₄Cl₇₂), in a periodic cell of 14.92 by 15.09 Å at 60° (1.96 nm²) that is 32.5 Å high.", "dft": "Plane-wave PAW DFT in our DFT code, with a cutoff of 570 eV (around which the plane waves fade out), the Γ point alone, Gaussian smearing of 0.02 eV and a dipole correction. Each gas is one molecule in a box, at the same cutoff. Structures were converged on r²SCAN+rVV10's own forces, to 0.03 eV/Å unless a doubt says otherwise, by our optimiser, in which a learned potential only chooses the next point. Each energy is then a single point with a search for lower electronic states, magnetic ones included. The values in HSE06-D3(BJ), rev-vdW-DF2, RPBE and ωB97M-V are such single points on r²SCAN+rVV10's structures, and not those methods' own minima or saddles. RPBE has no dispersion term, so can put a state that dispersion binds, as it does a large adsorbed molecule, far too high.", "search": "Each changed surface was searched with the potential PET-MAD-S 1.6, learned from r²SCAN without spin, with D3(BJ) added, in 144 to 480 relaxations from random starts, short hot dynamics, ligands placed anew and hops of anions. Only forms in which every ligand is whole and bonded to the reacting atom, and no other metal atom has moved by over 1.6 Å, were counted. Those counts include a deeper search, from new starts and with more moves of anions, for the surface without its La atom and 3 Cl. The vacancy was also searched without the limit on moves, which gained 0.1 eV at most. Molecules' shapes and spins were searched with the learned potential OrbMol-v2. DFT relaxed the lowest one or few of each, and its own lowest is given. A lower form may exist.", "crystal": "The bulk crystal is LaCl₃ in the space group P6_3/m, relaxed in r²SCAN+rVV10, with a 4×4×5 mesh of k-points."}, "known_errors": ["This sort missed our check against the temperatures at which chlorosilanes and TiCl₄ begin to etch fluoride powders, which tests only an order. Over 17 cases, the energy of an atom's whole removal from one flat face in r²SCAN+rVV10 put 28 of 38 like pairs (74%) in the measured order, where the mark was 75% and chance gives 50%. Those cases rest on seven slabs, and no other ligand or sort of surface was tested.", "A search with twice the effort and another seed led DFT to a form of one of the changed surfaces over 0.1 eV lower in 11 of 46 repeated cases (by up to 1.33 eV). Those repeats were made without any deeper search. On halides, slabs with 1.5 to 2.1 times the atoms changed 12 cases' energies by 0.076 eV on average (2.1% of their mean size), and by at most 0.22. VASP, on the same structures and where it found the same total moments, changed 26 cases' energies by 0.035 eV on average (1.3% of their mean size), and by at most 0.18. A finer k-mesh changed 24 cases' energies by 0.007 eV on average (0.2% of their mean size), and by at most 0.08.", "With two or more ligands on the atom, one search alone can miss a far lower form. ", "Molecules and crystals passed our check of the changes between like cases, against measured or tabulated enthalpies, which include the vibrations that these energies lack. r²SCAN+rVV10's mean errors, with their shares of the enthalpies' mean size, were 0.17 eV (5%) for 19 sublimations of halides, 0.10 eV (9%) for 13 gaseous dimers and adducts, 0.31 eV (33%) for 9 gas reactions that each exchange two to four F for Cl (half of it from InF₃ alone) and 0.33 eV (35%) for 4 reactions that form gaseous acetylacetonates. In the first two groups its values mostly lie above the enthalpies. On r²SCAN+rVV10's structures the four shares were 4, 8, 50 and 52% in HSE06-D3(BJ); 11, 10, 39 and 46% in rev-vdW-DF2; 43, 42, 41 and 53% in RPBE; 4, 5, 35 and 24% in ωB97M-V.", "Energies are electronic ones, extrapolated to no smearing, with no zero-point, thermal or entropy terms and no spin–orbit coupling. They hold for this slab and coverage, and the slab's size wasn't varied for this case.", "These are differences between minima. No barrier was calculated, nor any decomposition of the ligands, and each gas is the one written molecule, though some would condense or form larger ones."], "values": [{"quantity": "energy to take up the last ligand from its acid", "definition": "[the starting surface] + CH₃OH → [the surface with 1 OCH₃ on its La atom and 1 Cl fewer] + HCl", "eV": {"r²SCAN+rVV10": 0.5, "HSE06-D3(BJ)": 0.6, "rev-vdW-DF2": 0.44, "RPBE": 0.61, "ωB97M-V": 0.51}, "agreement": "The 4 methods with dispersion agree on the sign, and span 0.16 eV, or 32% of r²SCAN+rVV10's value. RPBE, without dispersion, has the same sign as r²SCAN+rVV10."}, {"quantity": "energy for the atom to leave with its ligands", "definition": "[the surface with 1 OCH₃ on its La atom and 1 Cl fewer] → [the surface without its La atom and 3 Cl] + LaCl₂(OCH₃)", "eV": {"r²SCAN+rVV10": 4.86, "HSE06-D3(BJ)": 4.96, "rev-vdW-DF2": 4.4, "RPBE": 2.0, "ωB97M-V": 5.35}, "agreement": "The 4 methods with dispersion agree on the sign, and span 0.95 eV, or 20% of r²SCAN+rVV10's value. RPBE, without dispersion, has the same sign as r²SCAN+rVV10."}, {"quantity": "energy for the atom to leave as its plain halide", "definition": "[the starting surface] → [the surface without its La atom and 3 Cl] + LaCl₃", "eV": {"r²SCAN+rVV10": 4.93, "HSE06-D3(BJ)": 5.1, "rev-vdW-DF2": 4.51, "RPBE": 2.21, "ωB97M-V": 5.44}, "agreement": "The 4 methods with dispersion agree on the sign, and span 0.93 eV, or 19% of r²SCAN+rVV10's value. RPBE, without dispersion, has the same sign as r²SCAN+rVV10."}, {"quantity": "energy of the whole removal from this site", "definition": "[the starting surface] + CH₃OH → [the surface without its La atom and 3 Cl] + LaCl₂(OCH₃) + HCl", "eV": {"r²SCAN+rVV10": 5.36, "HSE06-D3(BJ)": 5.56, "rev-vdW-DF2": 4.85, "RPBE": 2.61, "ωB97M-V": 5.85}, "agreement": "The 4 methods with dispersion agree on the sign, and span 1.00 eV, or 19% of r²SCAN+rVV10's value. RPBE, without dispersion, has the same sign as r²SCAN+rVV10."}, {"quantity": "energy of the whole removal from the bulk crystal", "definition": "[one La atom's share of the bulk crystal] + CH₃OH → LaCl₂(OCH₃) + HCl", "eV": {"r²SCAN+rVV10": 3.92, "HSE06-D3(BJ)": 4.11, "rev-vdW-DF2": 3.52, "RPBE": 1.9, "ωB97M-V": 4.21}, "agreement": "The 4 methods with dispersion agree on the sign, and span 0.69 eV, or 18% of r²SCAN+rVV10's value. RPBE, without dispersion, has the same sign as r²SCAN+rVV10."}], "states": {"about": "All of these are r²SCAN+rVV10's, unless a key names another method. An atom's number is its place in the cell, and a bonded neighbour is any atom within about 1.3 times the sum of the covalent radii. A slab's gap and edges are those of the whole thin slab at its k-points, surface states and underside included, so they aren't the material's own. Where a molecule has no bound empty level, its LUMO is a state of its box. The dipole is the whole cell's, and is positive where its positive end is on top. Numbers differ from state to state. Positions are those of the reacting atom, its ligands and their bonded neighbours, or of the atoms around a vacancy, with the vacuum along +z.", "each": [{"state": "the starting surface", "formula": "La₂₄Cl₇₂", "bonded_neighbours_Å": {"La22": "8 Cl at 2.87 to 3.00"}, "bonds_that_tie_it_to_the_surface_Å": {"La22": [2.87, 2.87, 2.89, 2.93, 2.95, 2.95, 3.0, 3.0]}, "bader_charges_e": {"La22": 2.14}, "gap_eV": {"r²SCAN+rVV10": 4.34, "HSE06-D3(BJ)": 5.71}, "band_edges_from_the_vacuum_eV": {"r²SCAN+rVV10": {"highest_filled": -8.01, "lowest_empty": -3.68}, "HSE06-D3(BJ)": {"highest_filled": -8.57, "lowest_empty": -2.87}}, "dipole_e_Å": -0.01, "positions_Å": "La22 11.19 1.09 16.20; Cl56 10.42 -1.09 14.37; Cl57 13.23 -1.09 16.48; Cl65 12.98 1.09 13.88; Cl75 10.42 3.28 14.37; Cl76 13.23 3.28 16.48; Cl77 8.31 1.09 15.90; Cl85 10.32 -1.09 17.85; Cl89 10.31 3.28 17.85"}, {"state": "the surface with 1 OCH₃ on its La atom and 1 Cl fewer", "formula": "La₂₄CH₃OCl₇₁", "other_starts_relaxed_by_dft_lie_higher_by_eV": [0.06, 0.11, 0.32], "bonded_neighbours_Å": {"La22": "O96 2.41, Cl77 2.89, Cl85 2.90, Cl65 2.94, Cl75 2.95, Cl76 2.98, Cl56 3.01, Cl57 3.10"}, "bonds_that_tie_it_to_the_surface_Å": {"La22": [2.89, 2.9, 2.94, 2.95, 2.98, 3.01, 3.1]}, "ligands'_bonds_to_metal_atoms_Å": ["OCH₃: O96–La20 2.41, O96–La22 2.41"], "rise_from_its_starting_place_Å": -0.01, "bader_charges_e": {"La22": 2.16, "O96": -1.23, "sum over the ligands": -0.68}, "gap_eV": {"r²SCAN+rVV10": 4.1, "HSE06-D3(BJ)": 5.64}, "band_edges_from_the_vacuum_eV": {"r²SCAN+rVV10": {"highest_filled": -7.49, "lowest_empty": -3.39}, "HSE06-D3(BJ)": {"highest_filled": -8.21, "lowest_empty": -2.57}}, "dipole_e_Å": 0.31, "positions_Å": "La20 11.18 5.33 16.19; La22 11.18 1.23 16.19; Cl56 10.42 -1.06 14.38; Cl57 13.24 -1.07 16.47; Cl65 13.02 1.11 13.89; Cl75 10.44 3.28 14.21; Cl76 13.31 3.28 16.50; Cl77 8.31 1.15 15.90; Cl85 10.33 -0.99 17.85; O96 10.52 3.28 17.27; C97 9.57 3.31 18.34; H98 9.66 4.25 18.91; H99 8.55 3.24 17.97; H100 9.75 2.49 19.04"}, {"state": "CH₃OH", "formula": "CH₄O", "bonded_neighbours_Å": {"H1": "O2 0.96"}, "bader_charges_e": {"H1": 0.56, "O2": -1.11}}, {"state": "HCl", "formula": "HCl", "bonded_neighbours_Å": {"H1": "Cl2 1.28"}, "bader_charges_e": {"H1": 0.29, "Cl2": -0.29}}, {"state": "the surface without its La atom and 3 Cl", "formula": "La₂₃Cl₆₉", "other_starts_relaxed_by_dft_lie_higher_by_eV": [0.01, 0.19, 0.56], "bonded_neighbours_Å": {"Cl55": "La13 2.77, La14 2.88", "Cl73": "La21 2.77, La20 2.88", "Cl63": "La17 2.80, La16 2.80", "Cl85": "La20 2.76, La16 2.98", "Cl81": "La14 2.76, La17 2.98", "La14": "Cl81 2.76, Cl54 2.85, Cl55 2.88, Cl59 2.89, Cl82 2.90, Cl56 2.90, Cl76 2.94", "La20": "Cl85 2.76, Cl61 2.85, Cl73 2.88, Cl84 2.89, Cl68 2.89, Cl70 2.90, Cl69 2.93", "La16": "9 Cl at 2.80 to 3.09"}, "gap_eV": {"r²SCAN+rVV10": 4.16, "HSE06-D3(BJ)": 5.48}, "dipole_e_Å": 0.16, "positions_Å": "La14 18.58 9.74 15.98; La16 22.20 16.32 14.21; La20 18.58 18.67 15.98; Cl55 17.50 12.23 15.02; Cl63 20.38 14.20 14.05; Cl73 17.50 16.18 15.02; Cl81 20.50 11.62 16.61; Cl85 20.50 16.79 16.61"}, {"state": "LaCl₂(OCH₃)", "formula": "LaCH₃OCl₂", "bonded_neighbours_Å": {"La1": "O4 2.08, Cl3 2.62, Cl2 2.62"}, "bader_charges_e": {"La1": 2.09, "Cl2": -0.73, "Cl3": -0.73, "O4": -1.23}, "homo_lumo_gap_eV": {"r²SCAN+rVV10": 4.86, "HSE06-D3(BJ)": 5.42}, "positions_Å": "La1 8.22 8.05 8.30; Cl2 6.35 7.66 6.52; Cl3 9.83 6.06 8.84; O4 9.25 9.82 7.97; C5 10.01 10.95 7.60; H6 11.03 10.66 7.33; H7 9.55 11.45 6.74; H8 10.06 11.66 8.43"}, {"state": "LaCl₃", "formula": "LaCl₃", "bonded_neighbours_Å": {"La1": "Cl3 2.58, Cl4 2.58, Cl2 2.58"}, "bader_charges_e": {"La1": 2.07, "Cl4": -0.69}}]}, "run_times": ["r²SCAN+rVV10 relaxation in our DFT code, with the learned potential PET-MAD choosing the steps, 13 runs (92 to 100 atoms): 38 to 117 s each on 16 vCPUs (AMD EPYC, Intel Xeon).", "r²SCAN+rVV10 single point in our DFT code, with a search for lower electronic states, 13 runs (92 to 100 atoms): 76 to 290 s each on 16 vCPUs (AMD EPYC, Intel Xeon).", "search for low forms with the learned potential PET-MAD and D3(BJ), 5 runs (92 to 100 atoms): 737 to 2,035 s each on 16 vCPUs (AMD EPYC, Intel Xeon).", "search for low forms with the learned potential PET-MAD and D3(BJ) (96 atoms): 1,406 s on 32 vCPUs (AMD EPYC).", "rev-vdW-DF2 single point in our DFT code, with a search for lower electronic states, 4 runs (92 to 100 atoms): 58 to 171 s each on 16 vCPUs (AMD EPYC, Intel Xeon).", "RPBE single point in our DFT code, with a search for lower electronic states, 4 runs (92 to 100 atoms): 40 to 98 s each on 16 vCPUs (AMD EPYC, Intel Xeon).", "HSE06-D3(BJ) single point in our DFT code, with a search for lower electronic states, 3 runs (92 to 96 atoms): 18 to 22 s each on one H200.", "ωB97M-V single point in our DFT code, with a search for lower electronic states, 2 runs (96 to 100 atoms): 46 to 60 s each on one H100.", "HSE06-D3(BJ) single point in our DFT code, with a search for lower electronic states (100 atoms): 21 s on one H100.", "search for a molecule's low forms with the learned potential OrbMol-v2, 4 runs (2 to 8 atoms): 9 to 22 s each on 8 vCPUs (AMD EPYC, Intel Xeon).", "r²SCAN+rVV10 relaxation of a molecule in our DFT code, with the learned potential OrbMol-v2 choosing the steps, 4 runs (2 to 8 atoms): 13 to 135 s each on 16 vCPUs (AMD EPYC, Intel Xeon).", "r²SCAN+rVV10 single point of a molecule in our DFT code, with a search for lower electronic states, 4 runs (2 to 8 atoms): 37 to 57 s each on 8 vCPUs (AMD EPYC).", "rev-vdW-DF2 single point of a molecule in our DFT code, with a search for lower electronic states, 4 runs (2 to 8 atoms): 20 to 52 s each on 8 vCPUs (AMD EPYC).", "RPBE single point of a molecule in our DFT code, with a search for lower electronic states, 4 runs (2 to 8 atoms): 9 to 37 s each on 8 vCPUs (AMD EPYC, Intel Xeon).", "HSE06-D3(BJ) single point of a molecule in our DFT code, with a search for lower electronic states, 3 runs (2 to 6 atoms): 17 to 31 s each on 8 vCPUs (AMD EPYC).", "ωB97M-V single point of a molecule in our DFT code, with a search for lower electronic states, 3 runs (2 to 6 atoms): 60 to 80 s each on 8 vCPUs (AMD EPYC).", "ωB97M-V single point in our DFT code, with a search for lower electronic states, 2 runs (92 atoms): 45 to 48 s each on one H200.", "HSE06-D3(BJ) single point of a molecule in our DFT code, with a search for lower electronic states (8 atoms): 11 s on one H100.", "ωB97M-V single point of a molecule in our DFT code, with a search for lower electronic states (8 atoms): 23 s on one H100.", "r²SCAN+rVV10 single point of the bulk crystal in our DFT code, with a search for lower electronic states (8 atoms): 7 s on 16 vCPUs (AMD EPYC).", "rev-vdW-DF2 single point of the bulk crystal in our DFT code, with a search for lower electronic states (8 atoms): 5 s on 16 vCPUs (AMD EPYC).", "RPBE single point of the bulk crystal in our DFT code, with a search for lower electronic states (8 atoms): 5 s on 16 vCPUs (AMD EPYC).", "HSE06-D3(BJ) single point of the bulk crystal in our DFT code, with a search for lower electronic states (8 atoms): 97 s on 16 vCPUs (AMD EPYC).", "ωB97M-V single point of the bulk crystal in our DFT code, with a search for lower electronic states (8 atoms): 18 s on one H200."]}